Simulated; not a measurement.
{"formula": "Sr2Si5N8", "space_group": "Pmn2_1", "property": "phonon spectrum", "method": {"name": "harmonic phonons by finite displacements in r²SCAN", "program": "The DFT code for the forces and phonopy 4.13 for the interpolation, with our own scripts for the force constants and sums", "known_error": "In our tests of r²SCAN on insulators without moments, the highest optical frequency at Γ, without any longitudinal shift, was typically 1.3% from the measured one (91 crystals) and the entropy at 298 K 1.2% (62), with nine in ten within about 6 and 4%, but one soft polar mode was 30% too low."}, "notes": ["The force constants are from frozen waves at 8 distinct wavevectors, on a superlattice that is at least 11 Å across.", "The LO–TO splitting is from Born charges and ε∞ found by perturbation theory with r²SCAN.", "The optical frequencies at Γ are without the shift of the longitudinal modes.", "The sums over the modes are given whether or not the crystal survives to each temperature, and leave out anharmonicity and thermal expansion.", "An instability between the calculated wavevectors could be missed, as could a weak one to a uniform strain.", "The Debye temperature is that of a Debye spectrum with the same mean frequency, and can lie far from the usual one, which rests on the sound waves.", "The dispersion's lines are in the reciprocal axes of the conventional cell, and run from Γ up to the wave that doubles the primitive cell. A point with * is interpolated, which is least sure for the lowest branches, and can make a real mode imaginary. At ζ = 0 the longitudinal modes have their shift for that direction.", "Wavevectors q are in the reciprocal axes of the conventional cell.", "The remaining notes are on the crystal's structure and ground state.", "The gap in r²SCAN is typically 20 to 30% too narrow, by our tests."], "structure": {"cell": {"a": 5.707, "b": 6.834, "c": 9.331}, "sites": [["Sr", "2a", 0, 0.117, 0], ["Sr", "2a", 0, 0.1285, 0.3682], ["Si", "2a", 0, 0.5801, 0.9071], ["Si", "2a", 0, 0.5982, 0.4663], ["Si", "2a", 0, 0.9453, 0.6907], ["Si", "4b", 0.2482, 0.6672, 0.1854], ["N", "2a", 0, 0.414, 0.5951], ["N", "2a", 0, 0.5746, 0.0965], ["N", "2a", 0, 0.8093, 0.8462], ["N", "2a", 0, 0.8255, 0.5299], ["N", "4b", 0.2473, 0.0872, 0.6964], ["N", "4b", 0.2494, 0.5559, 0.3573]], "relaxed_in": "r²SCAN", "starting_structure": "a calculated one from the Materials Project"}, "values": {"has_imaginary_modes": false, "highest_frequency_cm-1": 1182, "optical_frequencies_at_gamma_cm-1": [50, 86, 92, 103, 103, 116, 120, 122, 133, 136, 143, 153, 155, 169, 193, 195, 210, 228, 236, 272, 273, 287, 288, 310, 323, 336, 338, 350, 353, 358, 364, 371, 382, 389, 389, 396, 405, 414, 424, 425, 452, 461, 471, 474, 487, 496, 510, 550, 567, 574, 591, 607, 642, 649, 658, 694, 703, 718, 726, 729, 746, 755, 760, 766, 796, 799, 800, 803, 820, 825, 857, 885, 888, 889, 900, 928, 932, 955, 983, 1004, 1005, 1014, 1059, 1091, 1120, 1137, 1159], "highest_longitudinal_frequency_at_gamma_cm-1": 1182, "frequencies_at_zone_boundary_cm-1": {"q = (0, 1/2, 0)": [42, 61, 72, 78, 107, 117, 118, 123, 126, 128, 130, 138, 141, 148, 156, 160, 172, 186, 209, 215, 216, 225, 237, 266, 266, 270, 280, 300, 303, 305, 345, 356, 369, 373, 377, 387, 394, 410, 410, 417, 424, 445, 448, 452, 461, 469, 476, 489, 515, 524, 534, 543, 564, 585, 620, 625, 649, 660, 697, 710, 728, 729, 731, 742, 759, 766, 779, 796, 799, 801, 801, 820, 827, 857, 882, 887, 888, 904, 938, 942, 961, 987, 1004, 1004, 1047, 1090, 1103, 1126, 1170, 1175], "q = (0, 1/2, 1/2)": [59, 59, 85, 85, 112, 112, 117, 117, 129, 129, 132, 132, 140, 140, 168, 168, 179, 179, 204, 204, 220, 220, 248, 248, 280, 280, 295, 295, 321, 321, 335, 335, 361, 361, 387, 387, 405, 405, 416, 416, 421, 421, 451, 451, 451, 451, 475, 475, 526, 526, 549, 549, 616, 616, 618, 618, 635, 635, 679, 679, 729, 729, 738, 738, 774, 774, 786, 786, 799, 799, 823, 823, 853, 853, 875, 875, 887, 887, 938, 938, 977, 977, 1004, 1004, 1058, 1058, 1131, 1131, 1161, 1161], "q = (0, 0, 1/2)": [62, 62, 80, 80, 101, 101, 101, 101, 131, 131, 132, 132, 140, 140, 153, 153, 176, 176, 216, 216, 217, 217, 254, 254, 283, 283, 321, 321, 336, 336, 351, 351, 354, 354, 387, 387, 392, 392, 407, 407, 413, 413, 446, 446, 460, 460, 488, 488, 506, 506, 571, 571, 604, 604, 621, 621, 635, 635, 700, 700, 727, 727, 735, 735, 759, 759, 786, 786, 799, 799, 822, 822, 869, 869, 888, 888, 901, 901, 933, 933, 979, 979, 1004, 1004, 1034, 1034, 1128, 1128, 1150, 1150], "q = (1/2, 0, 0)": [73, 73, 95, 95, 100, 100, 120, 120, 135, 135, 142, 142, 159, 159, 180, 180, 196, 196, 214, 214, 277, 277, 293, 293, 316, 316, 327, 327, 344, 344, 360, 360, 371, 371, 386, 386, 394, 394, 425, 425, 437, 437, 442, 442, 463, 463, 478, 478, 508, 508, 551, 551, 584, 584, 601, 601, 622, 622, 642, 642, 703, 703, 728, 728, 789, 789, 791, 791, 803, 803, 846, 846, 852, 852, 913, 913, 918, 918, 951, 951, 966, 966, 1004, 1004, 1056, 1056, 1105, 1105, 1138, 1138], "q = (1/2, 1/2, 0)": [74, 74, 97, 97, 109, 109, 122, 122, 134, 134, 147, 147, 163, 163, 184, 184, 194, 194, 237, 237, 258, 258, 288, 288, 304, 304, 317, 317, 329, 329, 344, 344, 357, 357, 375, 375, 419, 419, 439, 439, 440, 440, 470, 470, 477, 477, 481, 481, 515, 515, 545, 545, 560, 560, 586, 586, 613, 613, 633, 633, 713, 713, 742, 742, 787, 787, 797, 797, 808, 808, 844, 844, 852, 852, 900, 900, 918, 918, 924, 924, 968, 968, 1029, 1029, 1063, 1063, 1105, 1105, 1143, 1143], "q = (1/2, 0, 1/2)": [76, 76, 95, 95, 103, 103, 121, 121, 131, 131, 137, 137, 153, 153, 178, 178, 195, 195, 226, 226, 260, 260, 282, 282, 308, 308, 329, 329, 353, 353, 363, 363, 378, 378, 396, 396, 410, 410, 424, 424, 432, 432, 440, 440, 465, 465, 484, 484, 490, 490, 548, 548, 593, 593, 601, 601, 622, 622, 640, 640, 705, 705, 722, 722, 787, 787, 796, 796, 800, 800, 842, 842, 858, 858, 910, 910, 914, 914, 960, 960, 963, 963, 1009, 1009, 1040, 1040, 1118, 1118, 1135, 1135], "q = (1/2, 1/2, 1/2)": [86, 86, 106, 106, 108, 108, 118, 118, 135, 135, 148, 148, 161, 161, 184, 184, 208, 208, 234, 234, 259, 259, 266, 266, 277, 277, 296, 296, 335, 335, 364, 364, 385, 385, 398, 398, 419, 419, 440, 440, 444, 444, 451, 451, 459, 459, 488, 488, 516, 516, 544, 544, 562, 562, 590, 590, 614, 614, 634, 634, 713, 713, 733, 733, 786, 786, 799, 799, 811, 811, 844, 844, 856, 856, 904, 904, 911, 911, 927, 927, 966, 966, 1039, 1039, 1045, 1045, 1117, 1117, 1139, 1139]}, "dispersion_cm-1": {"(ζ, 0, 0)": {"ζ = 0": [0, 0, 0, 50, 86, 92, 103, 110, 120, 122, 129, 133, 143, 144, 153, 155, 169, 195, 210, 217, 227, 236, 272, 273, 287, 288, 310, 323, 336, 338, 351, 353, 358, 364, 371, 386, 389, 390, 396, 405, 414, 424, 425, 452, 461, 474, 487, 496, 500, 510, 550, 567, 574, 591, 607, 642, 649, 658, 694, 703, 718, 726, 738, 746, 755, 760, 767, 796, 800, 803, 810, 825, 857, 885, 888, 888, 900, 928, 932, 939, 955, 983, 1005, 1014, 1043, 1059, 1091, 1120, 1137, 1159], "ζ = 1/4*": [58, 60, 76, 82, 97, 98, 116, 118, 125, 127, 132, 136, 151, 156, 161, 167, 191, 198, 200, 228, 246, 261, 276, 288, 301, 305, 320, 328, 332, 341, 345, 353, 363, 373, 374, 386, 390, 400, 413, 418, 419, 423, 429, 451, 460, 471, 490, 492, 497, 515, 521, 569, 571, 601, 614, 623, 636, 642, 660, 675, 708, 718, 725, 739, 774, 776, 778, 798, 800, 808, 824, 831, 854, 869, 901, 906, 908, 929, 940, 945, 957, 977, 1004, 1010, 1048, 1059, 1095, 1116, 1134, 1152], "ζ = 1/2": [73, 73, 95, 95, 100, 100, 120, 120, 135, 135, 142, 142, 159, 159, 180, 180, 196, 196, 214, 214, 277, 277, 293, 293, 316, 316, 327, 327, 344, 344, 360, 360, 371, 371, 386, 386, 394, 394, 425, 425, 437, 437, 442, 442, 463, 463, 478, 478, 508, 508, 551, 551, 584, 584, 601, 601, 622, 622, 642, 642, 703, 703, 728, 728, 789, 789, 791, 791, 803, 803, 846, 846, 852, 852, 913, 913, 918, 918, 951, 951, 966, 966, 1004, 1004, 1056, 1056, 1105, 1105, 1138, 1138]}, "(0, ζ, 0)": {"ζ = 0": [0, 0, 0, 50, 87, 92, 103, 103, 116, 120, 122, 133, 136, 143, 153, 157, 192, 193, 195, 210, 228, 236, 272, 273, 287, 288, 310, 323, 336, 338, 350, 353, 358, 365, 373, 382, 389, 390, 396, 405, 414, 424, 428, 452, 461, 471, 478, 496, 510, 514, 550, 569, 574, 591, 609, 642, 649, 658, 694, 706, 718, 726, 729, 746, 755, 766, 768, 796, 799, 800, 803, 820, 825, 857, 885, 888, 889, 927, 932, 946, 955, 1004, 1005, 1009, 1014, 1091, 1103, 1129, 1159, 1182], "ζ = 1/4*": [46, 56, 58, 71, 93, 96, 105, 109, 119, 123, 130, 133, 144, 149, 156, 158, 172, 195, 196, 213, 220, 243, 248, 256, 265, 279, 308, 310, 329, 331, 344, 360, 367, 372, 375, 380, 385, 391, 401, 406, 422, 435, 447, 458, 459, 465, 480, 493, 503, 525, 543, 552, 575, 588, 606, 640, 649, 660, 695, 705, 725, 727, 730, 743, 757, 766, 774, 796, 799, 800, 802, 820, 826, 857, 885, 886, 889, 913, 935, 943, 960, 994, 1004, 1005, 1036, 1091, 1103, 1127, 1163, 1180], "ζ = 1/2": [42, 61, 72, 78, 107, 117, 118, 123, 126, 128, 130, 138, 141, 148, 156, 160, 172, 186, 209, 215, 216, 225, 237, 266, 266, 270, 280, 300, 303, 305, 345, 356, 369, 373, 377, 387, 394, 410, 410, 417, 424, 445, 448, 452, 461, 469, 476, 489, 515, 524, 534, 543, 564, 585, 620, 625, 649, 660, 697, 710, 728, 729, 731, 742, 759, 766, 779, 796, 799, 801, 801, 820, 827, 857, 882, 887, 888, 904, 938, 942, 961, 987, 1004, 1004, 1047, 1090, 1103, 1126, 1170, 1175]}, "(0, 0, ζ)": {"ζ = 0": [0, 0, 0, 50, 86, 94, 103, 103, 116, 122, 129, 133, 136, 152, 155, 156, 169, 193, 195, 213, 227, 236, 273, 275, 288, 302, 310, 323, 338, 339, 350, 353, 358, 364, 371, 382, 389, 389, 396, 406, 416, 424, 425, 452, 461, 471, 474, 487, 496, 543, 550, 567, 577, 591, 607, 642, 649, 663, 696, 703, 722, 726, 729, 746, 755, 760, 766, 796, 799, 803, 820, 825, 854, 885, 888, 889, 895, 900, 928, 938, 975, 983, 1004, 1005, 1014, 1059, 1120, 1134, 1137, 1160], "ζ = 1/4*": [42, 46, 57, 72, 92, 96, 102, 102, 121, 124, 130, 133, 139, 146, 149, 163, 170, 180, 200, 202, 232, 234, 267, 276, 287, 287, 317, 324, 326, 335, 342, 350, 358, 368, 371, 386, 394, 395, 395, 401, 425, 426, 434, 450, 457, 467, 468, 494, 496, 530, 558, 578, 578, 600, 616, 631, 640, 654, 696, 703, 726, 728, 729, 740, 755, 761, 773, 795, 799, 800, 820, 824, 858, 881, 886, 889, 897, 902, 929, 936, 977, 982, 1004, 1005, 1020, 1050, 1123, 1133, 1141, 1158], "ζ = 1/2": [62, 62, 80, 80, 101, 101, 101, 101, 131, 131, 132, 132, 140, 140, 153, 153, 176, 176, 216, 216, 217, 217, 254, 254, 283, 283, 321, 321, 336, 336, 351, 351, 354, 354, 387, 387, 392, 392, 407, 407, 413, 413, 446, 446, 460, 460, 488, 488, 506, 506, 571, 571, 604, 604, 621, 621, 635, 635, 700, 700, 727, 727, 735, 735, 759, 759, 786, 786, 799, 799, 822, 822, 869, 869, 888, 888, 901, 901, 933, 933, 979, 979, 1004, 1004, 1034, 1034, 1128, 1128, 1150, 1150]}}, "density_of_states": {"bin_width_cm-1": 100, "percent_of_modes": [5, 15, 9, 12, 13, 6, 6, 10, 8, 7, 5, 4]}, "mean_frequency_cm-1": 526, "mean_frequency_by_element_cm-1": {"Sr": 126, "Si": 537, "N": 619}, "debye_temperature_of_the_mean_frequency_K": 1009, "widest_gap_cm-1": 7, "branch_groups": [{"branches": 64, "range_cm-1": [0, 748], "kinetic_energy_percent": {"N": 43, "Si": 38, "Sr": 19}}, {"branches": 26, "range_cm-1": [755, 1182], "kinetic_energy_percent": {"N": 78, "Si": 22}}], "zero_point_energy_meV_per_atom": 97.8, "vibrational_free_energy_meV_per_atom": {"50 K": 98, "100 K": 97, "200 K": 90, "298 K": 79, "600 K": 13, "1000 K": -124}, "vibrational_entropy_J_per_K_mol_atoms": {"50 K": 0.9, "100 K": 3.3, "200 K": 8.9, "298 K": 14.1, "600 K": 27.0, "1000 K": 38.5}, "isochoric_heat_capacity_J_per_K_mol_atoms": {"50 K": 2.0, "100 K": 5.3, "200 K": 11.0, "298 K": 15.2, "600 K": 21.3, "1000 K": 23.4}, "isochoric_specific_heat_at_298_K_J_per_g_K": 0.533, "mean_on_site_force_constant_N_per_m": {"Sr": 99, "Si": 578, "N": 395}, "rms_displacement_along_one_axis_at_298_K_Å": {"Sr": 0.087, "Si": 0.055, "N": 0.079}, "rms_displacement_along_one_axis_at_0_K_Å": {"Sr": 0.042, "Si": 0.039, "N": 0.054}, "rms_displacement_by_axis_at_298_K_Å": {"Sr": {"a": 0.091, "b": 0.081, "c": 0.088}, "Si": {"a": 0.054, "b": 0.057, "c": 0.054}, "N": {"a": 0.081, "b": 0.074, "c": 0.081}}}, "ground_state": {"method": "r²SCAN", "program": "dft", "energy_above_hull_meV_per_atom": 0, "magnetic_order": "none"}, "notes_on_the_results": {"notes": ["The zone's boundary is listed only where a wave doubles the cell. The softest mode there has 70% of its kinetic energy on Sr and 23% on N, and moves the atoms mostly along c."]}, "run_times": {"this_property": ["r²SCAN single point (30 atoms, 32 k-points): 31 s on 4 vCPUs (AMD EPYC).", "r²SCAN single point, 227 runs: from 9 s (30 atoms, 32 k-points) to 41 s (60 atoms, 16 k-points) on 16 vCPUs (AMD EPYC), summing to 70 min.", "r²SCAN DFPT permittivity and Born charges with their ground state (30 atoms, 36 k-points, further k-points of its own for the field's response): 32 s on 16 vCPUs (AMD EPYC).", "phonopy, phonon spectrum and thermal properties from given force constants (30 atoms): 15 s on 4 vCPUs (Intel Xeon).", "phonopy, phonon density of states from given force constants (30 atoms): 3 s on 4 vCPUs (Intel Xeon).", "phonopy, phonon dispersion from given force constants (30 atoms): 2 s on 4 vCPUs (Intel Xeon).", "Together these used 19 vCPU-hours."]}}